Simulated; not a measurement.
{"formula": "TiMnRhAl", "space_group": "I-4m2", "property": "electric field gradients and quadrupole couplings", "method": {"name": "r²SCAN", "program": "dft", "known_error": "In our tests on 74 crystals, none a known magnet or with a U, 83 quadrupole couplings lay typically 10% from the measured ones, but small ones can be far off, and in four salts with nearly degenerate d orbitals Fe's Mössbauer splittings were mostly 1.6 to 3 times too large."}, "notes": ["The gradients are for atoms at rest. Vzz is the tensor's principal value of largest size. A coupling is the size of eQVzz/h, for the isotope's tabulated quadrupole moment Q (Stone, IAEA, INDC(NDS)-0833, 2021).", "The gradients are those of the magnetic state, whose order, uneven filling of the orbitals or slight distortion can give a site a gradient or an asymmetry that the structure's symmetry forbids. Where it makes a site's atoms differ, the largest is given. An NQR line leaves out the hyperfine field of that order, which would split it.", "The remaining notes are on the crystal's structure and ground state.", "r²SCAN can choose the wrong magnetic order, or give one to a crystal that really has none."], "caution": "The crystal's structure or ground state is in some doubt; see the notes after the results.", "structure": {"cell": {"a": 4.413, "c": 5.89}, "sites": [["Ti", "2a", 0, 0, 0], ["Mn", "2c", 0, 0.5, 0.25], ["Rh", "2d", 0, 0.5, 0.75], ["Al", "2b", 0, 0, 0.5]], "relaxed_in": "r²SCAN", "starting_structure": "a calculated one from the Open Quantum Materials Database"}, "values": {"sites": {"Ti": {"Vzz_1e21_V_per_m2": -0.57, "asymmetry": 0.69, "isotope": "49Ti", "quadrupole_coupling_size_MHz": 3.38, "highest_NQR_line_MHz": 0.688}, "Mn": {"Vzz_1e21_V_per_m2": 0.29, "asymmetry": 0.0, "isotope": "55Mn", "quadrupole_coupling_size_MHz": 2.28, "highest_NQR_line_MHz": 0.684}, "Rh": {"Vzz_1e21_V_per_m2": 0.68, "asymmetry": 0.0}, "Al": {"Vzz_1e21_V_per_m2": -0.38, "asymmetry": 0.19, "Vzz_axis": "along c (towards a neighbouring Ti)", "isotope": "27Al", "quadrupole_coupling_size_MHz": 1.33, "highest_NQR_line_MHz": 0.397}}}, "ground_state": {"method": "r²SCAN", "program": "dft", "energy_above_hull_meV_per_atom": 27, "magnetic_order": "antiferromagnetic"}, "notes_on_the_results": {"notes": ["By Löwdin's projections, Al's p orbital along the axis of Vzz holds 0.94 electrons, and the two across it 0.94 each on average. These counts move charge from anions to cations, so they compare only between sites with like neighbours, and to about 0.03 electron. In our tests an imbalance of under 0.2 electron followed the gradient poorly.", "The remaining notes are on the crystal's structure and ground state.", "The crystal's relaxation began in space group F-43m with 4 atoms in the primitive cell, and didn't keep that symmetry.", "Calculated moments can open a gap as narrow as this crystal's in one that is really a metal, as r²SCAN's do in TaSe₂, though a real gap may also be wider."]}, "run_times": {"this_property": ["r²SCAN single point with electric field gradients (16 atoms, 1,024 k-points, spin-polarised): 61 s on 16 vCPUs (AMD EPYC).", "r²SCAN single point (16 atoms, 1,024 k-points, spin-polarised): 72 s on 16 vCPUs (AMD EPYC).", "Together these used 35 vCPU-minutes."]}}